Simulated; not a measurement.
{"formula": "Ba2LaMoO6", "space_group": "C2/m", "property": "magnetic ordering temperature, exchange couplings and magnons", "method": {"name": "r²SCAN+U (U = 2.7 eV on Mo) fit to collinear orders' energies, with a classical Monte Carlo", "program": "The DFT code and UppASD 6.0.2", "known_error": "On oxides and fluorides with a U it was mostly too low, and came within a quarter of the measured ordering temperature for 7 of 9 in our first test but only 1 of 11 in a second, where it gave 0.1 to 2 times the measured one, and it was far too high for a ferromagnetic iodide."}, "notes": ["These values belong to the calculated collinear order, which may well not be the real one, and another order would have others.", "The couplings are from the energies of collinear orders, with the relaxed crystal held. 21 runs were made, in cells of up to 40 atoms. The k-meshes have 16 to 36 points.", "The model leaves out anisotropy, which can hold a collinear order against a small gain.", "The Curie–Weiss temperature is much rougher than an ordering temperature, and can have the wrong sign where couplings compete.", "A coupling's neighbours are the number of such pairs that an atom of its first site has, on average.", "With the same couplings, quantum spins S would have mean-field and Curie–Weiss temperatures (S + 1)/S times as large as these classical ones.", "With a U the couplings and magnons may still be too strong. Classical spins order too low, which can hide that in the temperature.", "The remaining notes are on the crystal's structure and ground state.", "The gap in r²SCAN+U may be too narrow, but a U on Mo or W can also open a gap in a crystal that is really a metal.", "r²SCAN+U can choose the wrong magnetic order, or give one to a crystal that really has none.", "A U can give moments to a compound with one d electron that really has none, as it does the metal SrVO₃, and VO₂, whose ions really pair.", "With a U, an order of the d orbitals can distort a crystal far more than it really does."], "caution": "Some of these results are doubtful; see the notes after them.", "structure": {"cell": {"a": 10.435, "b": 6.107, "c": 6.168, "beta": 125.54}, "sites": [["Ba", "4i", 0.2471, 0, 0.7376], ["La", "2a", 0, 0, 0], ["Mo", "2d", 0, 0.5, 0.5], ["O", "4i", 0.2807, 0, 0.2126], ["O", "8j", 0.0385, 0.2666, 0.3105]], "relaxed_in": "r²SCAN+U (U = 2.7 eV on Mo)", "starting_structure": "a guess, made by putting other elements into another crystal's structure, and relaxing or resizing it with learned potentials"}, "values": {"neel_temperature_K": null, "mean_field_temperature_K": null, "curie_weiss_temperature_K": -42, "model_keeps_the_order": false, "magnon_bandwidth_meV": null, "mean_spins_with_what_they_induce_μB": {"Mo": 1.0}, "chief_couplings": [{"pair": "Mo–Mo", "distance_Å": 6.05, "neighbours": 4, "spins": "half opposed", "J_meV": 0.03}, {"pair": "Mo–Mo", "distance_Å": 6.1, "neighbours": 2, "spins": "opposed", "J_meV": -3.34}, {"pair": "Mo–Mo", "distance_Å": 6.1, "neighbours": 4, "spins": "half opposed", "J_meV": 0.05}, {"pair": "Mo–Mo", "distance_Å": 6.17, "neighbours": 2, "spins": "opposed", "J_meV": -2.14}, {"pair": "Mo–Mo", "distance_Å": 8.49, "neighbours": 2, "spins": "parallel", "J_meV": -0.06}, {"pair": "Mo–Mo", "distance_Å": 8.68, "neighbours": 2, "spins": "parallel", "J_meV": -0.08}]}, "ground_state": {"method": "r²SCAN+U", "program": "dft", "energy_above_hull_meV_per_atom": 16, "magnetic_order": "antiferromagnetic"}, "notes_on_the_results": {"notes": ["They are fitted to E = −Σ J e·e over pairs of unit vectors, so a positive J favours parallel spins. There are 8 couplings, out to 8.7 Å, which take in those of longer bonds. The fit has no separate term for one bond within that reach, at 8.68 Å, so its coupling is either missing or taken in by others. The fit misses the energies by 0.03 meV per spin, where those energies span 11 meV per spin.", "All of one atom's couplings add up to: Mo +10.7 meV. In such a sum each counts as positive where it favours this order. In the model, parallel spins lie 11 meV per spin above this order, with the structure held.", "Cooled in UppASD, the model ends in a spiral or canted state, 0.11 meV per spin below this order. That gain is 2.0% of the cooled state's energy. In that state the Mo–Mo pairs at 6.10 Å that are opposed in this order have a mean cosine of −0.50, and the Mo–Mo pairs at 8.49 Å that are parallel in this order have a mean cosine of −1.00.", "In a classical Monte Carlo (UppASD) the cooled state orders at 22 K, against 42 K in mean field. Since that state isn't the collinear order that was calculated, neither of its temperatures is given as a value.", "The remaining notes are on the crystal's structure and ground state.", "The crystal's relaxation began in space group Fm-3m with 10 atoms in the primitive cell, and didn't keep that symmetry."]}, "run_times": {"this_property": ["r²SCAN+U single point, 21 runs (spin-polarised): from 7 s (20 atoms, 36 k-points) to 68 s (40 atoms, 3×3×3 k-mesh) on 16 vCPUs, summing to 12 min.", "UppASD, classical Heisenberg Monte Carlo temperature scan with the model's ground state (2 spins and 16 couplings per cell, supercells of some thousands of spins): 30 s on 16 vCPUs (AMD EPYC).", "Together these used 3.2 vCPU-hours."]}}